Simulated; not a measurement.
{"formula": "Sc5HfAl2", "space_group": "Pbam", "property": "plasma frequency and Fermi velocity", "method": {"name": "r²SCAN", "program": "The DFT code and BoltzTraP2 26.3.1", "known_error": "In our tests on 28 metals, its plasma frequencies missed the measured ones by 13% in the median and were mostly too high, most of all in the magnets Fe and FeSn, at 1.7 and 2.6 times the measured."}, "notes": ["BoltzTraP2 interpolated the bands from 736 irreducible k-points. The sums over the Fermi surface are at 300 K, without spin–orbit coupling. The plasma frequency is Drude's, unscreened. All electrons are taken to have one mean free path λ, which isn't calculated. Correlations that make electrons heavier are left out.", "These are the figures of the magnetic order that is given, and can change much with that order."], "caution": "The crystal's structure or ground state is in some doubt; see the notes after the results.", "structure": {"cell": {"a": 6.26, "b": 12.513, "c": 4.397}, "sites": [["Sc", "2a", 0, 0, 0], ["Sc", "4g", 0.008, 0.2507, 0], ["Sc", "4h", 0.2503, 0.377, 0.5], ["Hf", "2c", 0, 0.5, 0], ["Al", "4h", 0.2428, 0.6233, 0.5]], "relaxed_in": "r²SCAN", "starting_structure": "a calculated one from the Alexandria database"}, "values": {"plasma_frequency_eV": 2.55, "rms_fermi_velocity_1e5_m_per_s": 2.66, "resistivity_times_mean_free_path_1e-16_ohm_m2": 22.4, "lowest_plasma_frequency_eV": 2.35, "highest_plasma_frequency_eV": 2.66, "resistivity_times_mean_free_path_along_best_axis_1e-16_ohm_m2": 20.6, "resistivity_times_mean_free_path_along_worst_axis_1e-16_ohm_m2": 26.4, "spin_polarisation_of_current_percent": -22}, "ground_state": {"method": "r²SCAN", "program": "dft", "energy_above_hull_meV_per_atom": 58, "magnetic_order": "ferromagnetic", "kind_of_order_is_decided_in_this_method": false}, "notes_on_the_results": {"notes": ["The plasma frequency is 2.66 eV along a, 2.62 along c and 2.35 along b, with a root mean square of 2.55.", "The resistivity times λ is 20.6 × 10⁻¹⁶ Ω m² along c, 21.0 along a and 26.4 along b, with a harmonic mean of 22.4.", "The mean plasma frequency is 1.59 eV for the majority spin and 1.99 eV for the minority spin, which add in squares. In these sums the two spins have 0.46 and 0.30 states per eV and atom, with root-mean-square velocities of 2.13 and 3.32 × 10⁵ m/s. With one relaxation time, the current's spin polarisation is 22%, in favour of the minority spin.", "The remaining notes are on the crystal's structure and ground state.", "The magnetic order is undecided, since the lowest states are too close to rank with confidence. DFT often gives a metal weak moments that the real one lacks, so this one's may not be real."]}, "run_times": {"this_property": ["r²SCAN single point with band energies, 8 runs (16 atoms, 288 k-points, spin-polarised): from 36 s (bands at 50 k-points) to 82 s (bands at 320 k-points) on 16 vCPUs (AMD EPYC), summing to 8.8 min.", "BoltzTraP2, band interpolation and Boltzmann transport, 4 runs (16 atoms): from 5 s (24 bands, 50 irreducible k-points) to 9 s (23 bands, 736 irreducible k-points) on 4 vCPUs (AMD EPYC), summing to 24 s.", "Together these used 2.4 vCPU-hours."]}}